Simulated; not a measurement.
{"formula": "KBaFe2Br8", "space_group": "P1", "property": "magnetic ground state among collinear orders", "method": {"name": "r²SCAN+U+rVV10 (U = 2.5 eV on Fe)", "program": "dft", "known_error": "On oxides and halides with a U in our tests, it told rightly whether a magnet has a net moment or is an antiferromagnet in 158 of 184, missed measured ordered moments by 0.3 μB on average, and gave an order to 10 of 11 that really have none. Its competing phases and elements may have used any of our builds. Put on one zero, their energies agreed within 0.13 meV per atom in nine of ten, but about one magnetic run in fifty ended in another state."}, "notes": ["The moments are spins alone, and a site's is that within a sphere whose radius is about 0.4 of its atom's shortest bond.", "A label such as Fe1 counts that element's sites, in the structure's order.", "In our tests on five chlorides and bromides, the gap in r²SCAN with a U was up to 1.5 eV too narrow.", "With a U, an order of the d orbitals can distort a crystal far more than it really does."], "caution": "Some of these results are doubtful; see the notes after them.", "structure": {"cell": {"a": 5.645, "b": 6.554, "c": 11.764, "alpha": 90.29, "beta": 93.85, "gamma": 113.96}, "sites": [["K", "1a", 0, 0, 0], ["Ba", "1a", 0.421, 0.9133, 0.5823], ["Fe", "1a", 0.8629, 0.3213, 0.3253], ["Fe", "1a", 0.9705, 0.48, 0.8097], ["Br", "1a", 0.1767, 0.3925, 0.6488], ["Br", "1a", 0.2375, 0.6469, 0.3076], ["Br", "1a", 0.2577, 0.5863, 0.981], ["Br", "1a", 0.5687, 0.1569, 0.8369], ["Br", "1a", 0.621, 0.2148, 0.149], ["Br", "1a", 0.6221, 0.4012, 0.4607], ["Br", "1a", 0.8897, 0.7978, 0.7255], ["Br", "1a", 0.9182, 0.0016, 0.3946]], "relaxed_in": "r²SCAN+U+rVV10 (U = 2.5 eV on Fe)", "starting_structure": "a calculated one from the Alexandria database"}, "values": {"magnetic_order": "antiferromagnetic", "kind_of_order_is_decided_in_this_method": true, "net_moment_μB_per_formula_unit": 0.0, "site_moments_μB": {"Fe1": [3.87, -3.87], "Fe2": [3.52, -3.52], "Br5": [0.14, -0.14], "Br3": [0.04, -0.04], "Br2": [0.13, -0.13], "Br4": [0.03, -0.03], "Br6": [0.13, -0.13], "Br8": [0.11, -0.11]}, "list_of_orders": [{"order": "the ground state's order (spins opposed in none of the Fe1–Fe1 pairs at 5.64 Å, all of the Fe1–Fe2 pairs at 5.73 Å, all at 6.19 Å and all of the Fe1–Fe1 pairs at 6.55 Å)", "energy_meV_per_magnetic_atom": -5.9}, {"order": "spins opposed in none of the Fe1–Fe1 pairs at 5.64 Å, all of the Fe1–Fe2 pairs at 5.73 Å, none at 6.19 Å and all of the Fe1–Fe1 pairs at 6.55 Å", "energy_meV_per_magnetic_atom": -5.3}, {"order": "spins opposed in all of the Fe1–Fe1 pairs at 5.64 Å, none of the Fe1–Fe2 pairs at 5.73 Å, none at 6.19 Å and all of the Fe1–Fe1 pairs at 6.55 Å", "energy_meV_per_magnetic_atom": -4.9}, {"order": "parallel spins", "energy_meV_per_magnetic_atom": 0}]}, "ground_state": {"method": "r²SCAN+U+rVV10", "program": "dft", "energy_above_hull_meV_per_atom": 75}, "notes_on_the_results": {"notes": ["By their coarse meshes of k-points, the list's energies can be several meV off.", "The crystal's relaxation moved far from the starting structure.", "The crystal's relaxation began in space group P-3 with 12 atoms in the primitive cell, and didn't keep that symmetry.", "Spins are parallel out to 5.64 Å, and opposed in all of the Fe1–Fe2 pairs at 5.73 Å and in all at 6.19 Å. The spins form alternating (012) layers, 4.1 Å apart.", "This is the lowest state found from 38 collinear starts. The list's distances and energies, per Fe, are from rougher runs with fewer k-points, on one structure close to the final one. With the two compared states relaxed and with the full k-points, this state lies 5.9 meV per Fe below parallel spins. The list leaves out further states.", "Parallel spins end 153 meV per Fe lower from a later start than from their first one, which may come from another structure, other moments or another filling of the orbitals.", "The electrons with a U may settle in several states, and this is the lowest that a search found in this cell. The orbitals with a U have less symmetry than the starting structure, and the atoms were free to follow."]}}